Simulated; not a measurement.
{"formula": "KPaN2", "space_group": "R-3m", "property": "relaxed structure and formation energy", "method": {"name": "r²SCAN", "program": "dft", "known_error": "On compounds of Pa to Cm in our tests, with or without rVV10, it missed over 50 measured formation enthalpies by 0.07 to 0.08 eV per atom and 147 volumes by 2.2% on average. Its competing phases and elements may have used any of our builds. Put on one zero, their energies agreed within 0.13 meV per atom in nine of ten, but about one magnetic run in fifty ended in another state."}, "notes": ["A learned potential took the relaxation's first steps, and DFT finished it. No distortion of lower symmetry was looked for, except any that an order of spins or orbitals brings, so the crystal may be unstable against one.", "The values with spin–orbit coupling rest on a further run, with no atom moved. All the others leave it out. With Pa to Cm we haven't tested the coupling's effect on the formation energy against measurement, and it can differ much between functionals and between programs.", "The hull is built from a list of measured and predicted phases of these elements, in the same method. Most of those were relaxed by a learned potential and then loosely by DFT, which in a few left the potential's cell as it was.", "In our tests the cohesive energies of Th to Cm missed by up to 1 eV per atom.", "The formation energy is relative to bcc K, tetragonal Pa and N₂ molecules.", "Our list of phases has no other structure of this formula, so none was compared.", "Few compounds of Pa have been made, so a missing competing phase is likelier than usual.", "Protactinium has no stable isotope, so this crystal is radioactive.", "The gap in r²SCAN is typically 20 to 30% too narrow, by our tests.", "With spin–orbit coupling a gap in r²SCAN is usually too narrow, so it needn't be nearer the real one than the gap without."], "structure": {"cell": {"a": 3.598, "c": 19.159}, "sites": [["K", "3a", 0, 0, 0], ["Pa", "3b", 0, 0, 0.5], ["N", "6c", 0, 0, 0.2204]], "relaxed_in": "r²SCAN", "before_relaxation": {"source": "a calculated one from the Alexandria database", "space_group": "R-3m", "cell": {"a": 3.612, "c": 19.289}, "sites": [["K", "3a", 0, 0, 0], ["Pa", "3b", 0, 0, 0.5], ["N", "6c", 0, 0, 0.2199]]}}, "values": {"formation_energy_eV_per_atom": -1.409, "energy_above_hull_meV_per_atom": 0, "cohesive_energy_eV_per_atom": 5.61, "band_gap_eV": 2.13, "gap_is_direct": false, "least_direct_gap_eV": 2.81, "density_g_per_cm3": 6.92, "volume_Å3_per_atom": 17.9, "magnetic_order": "none", "formation_energy_with_spin_orbit_eV_per_atom": -1.433, "band_gap_with_spin_orbit_eV": 1.8, "least_direct_gap_with_spin_orbit_eV": 2.35, "dimensions_of_bonding": 3, "is_polar": false, "nearest_neighbours_Å": {"Pa–N": 2.32, "K–N": 3.0}, "neighbours": {"K": "6 N at 3.00 Å", "Pa": "6 N at 2.32 Å and 6 Pa at 3.60 Å [PaN₆ octahedron, angles 78 to 102°]", "N": "3 Pa at 2.32 Å and 3 K at 3.00 Å"}, "shortest_distances_of_other_pairs_Å": {"K–K": 3.6, "K–Pa": 3.81}, "lowest_mixture_of_other_formulas": [{"formula": "Pa7N12", "space_group": "R-3", "share_of_atoms": 0.679, "formation_energy_eV_per_atom": -1.9, "structure_is_by_analogy": true}, {"formula": "K", "share_of_atoms": 0.214}, {"formula": "KN2", "space_group": "C2/m", "share_of_atoms": 0.107, "formation_energy_eV_per_atom": -0.21, "structure_is_from": "Alexandria"}], "energy_above_that_mixture_meV_per_atom": -97}, "notes_on_the_results": {"notes": ["Through its 6 N, Pa shares edges with 6 Pa. That count leaves out K.", "The relaxed crystal is itself among the listed phases, one from Alexandria.", "No moments survive from a start with parallel spins.", "The band gap is indirect, from the zone-boundary point k = (0, 0.5, 1) to the zone-boundary point k = (0, 0, 1.5). The least direct gap lies at a point near k = (0.31, 0.34, 1). Here k is in the reciprocal axes of the conventional cell."]}, "run_times": {"relaxation_and_ground_state": ["The learned potential PET-MAD, first guess at the structure, which DFT may not use (4 atoms): 14 s on 4 vCPUs (AMD EPYC).", "r²SCAN single point, 3 runs (4 atoms): from 5 s (196 k-points, spin-polarised) to 7 s (578 k-points) on 4 vCPUs, summing to 17 s.", "r²SCAN relaxation (4 atoms, 196 k-points, 6 steps): 8 s on 4 vCPUs (AMD EPYC).", "r²SCAN single point with band energies, 3 runs (4 atoms, 196 k-points): from 6 s (bands at 25 k-points) to 9 s (bands at 99 k-points) on 4 vCPUs (Intel Xeon), summing to 22 s.", "r²SCAN+SOC single point with band energies, 2 runs (4 atoms, 100 k-points): 8 s (bands at 11 k-points) and 11 s (with a search for the band edges over many further k-points) on 4 vCPUs (Intel Xeon).", "Together these used 5.3 vCPU-minutes."]}}